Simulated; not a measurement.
{"subject": "Diffusion of one Au adatom on Ru(0001)", "series": ["Adatoms on Ru(0001), in which the adatom changes", "Au adatoms on metals' close-packed faces, in which the substrate's metal changes"], "substrate": "The cell has Ru₆₄ and one adatom, in 10.79 × 10.79 Å at 60°, and is 21.9 Å high. It was cut from the hcp crystal (a = 2.697 Å in r²SCAN+rVV10, and r²SCAN+rVV10's c/a of 1.577), with close-packed rows along x, and its lowest 32 atoms are held. The clean slab was relaxed in each semilocal method, also from one random shake, which found nothing lower by over 0.02 eV. No other reconstruction was tried, whatever the real face does.", "method": {"r²SCAN+rVV10": "Plane-wave PAW in the DFT code, with a cutoff of 450 eV (the middle of a smooth one), 3 × 3 k-points centred on Γ, Gaussian smearing of 0.15 eV extrapolated to zero, and a dipole correction. Sites and saddles were run without spin, unless a test of each found a lower magnetic state. Each site and saddle is converged to 0.03 eV/Å on DFT's own forces, and each saddle's DFT curvature along its path is negative or nearly zero, unless a doubt says otherwise. Forces had an SCF tolerance of 1e-6 eV an atom, which is looser than the default. Each energy had the default, and the program's search for lower electronic states.", "PBEsol": "Converged in the same way at its own lattice constant (-0.2%), with a cutoff of 420 eV. Its points began at r²SCAN+rVV10's, and it had no search of its own for other sites or paths.", "RPBE": "Converged in the same way at its own lattice constant (+1.4%), with a cutoff of 420 eV. Its points began at r²SCAN+rVV10's, and it had no search of its own for other sites or paths.", "search": "The learned potential PET-MAD-S v1.6.0 and then PET-OMAD-S v1.0.0, corrected to this case's 14 r²SCAN+rVV10 points, proposed the structures. From 6 unlike places it found 2 sites and traced 1 path between sites, and 5 exchanges with one surface atom, of which DFT followed the lowest if it came within about 0.6 eV of the hops. Every energy here is DFT's, but which sites a saddle joins, and the stability of each point in other directions, rest on that corrected potential. An exchange that DFT didn't follow can still end far below the adatom's lowest site.", "left_out": "The energies have no zero-point or thermal part, and no spin–orbit coupling. The cell is neutral, and the surface has no defects but those named."}, "known_errors": ["Against 87 measured barriers on flat faces, mostly of metals, r²SCAN+rVV10's median error is 26% (0.08 eV), more often too high than too low, which misses our mark of 20%. Between cases that share an adatom or a substrate and differ by over 0.1 eV, it has the right order in 169 of 186 pairs, with a mean error of 47% of the mean difference. The measurements have errors too, and those of different laboratories sometimes differ severalfold. On the 67 that all three have, the median errors are 25% in r²SCAN+rVV10, 26% in PBEsol and 19% in RPBE.", "Against 26 measured adsorption energies of metal atoms, nearly all on metals, r²SCAN+rVV10's median error is 26% (0.53 eV; always guessing the measured median gives 15%), and it binds too strongly in 21. That misses our mark of 10%.", "A harder search from other starts, begun on another potential, was made for 24 random cases of this sort. It changed none of 31 barriers by over 0.03 eV, and 2 more had a value in only one of the searches. Rearranged structures are only met by chance, and it met one over 0.1 eV below the usual search's lowest in 1 of those cases. In one its lowest site was 1.6 eV (20%) higher.", "In 15 random cases on flat metals, two more layers with a finer k-mesh and more vacuum changed barriers by a mean of 0.01 eV (2% of their mean size) and at most 0.03 eV, and adsorption energies by a mean of 0.04 eV (1% or less of their mean size) and at most 0.14 eV. In 1 case the larger cell gave no barrier. In one more the two cells' lowest sites were unlike structures, 2.8 eV apart.", "In 11 random cases on flat metals, a wider cell changed barriers by a mean of 0.01 eV (3% of their mean size) and at most 0.07 eV, and adsorption energies by a mean of 0.04 eV (1% of their mean size) and at most 0.11 eV. In one more the two cells' lowest sites were unlike structures, 1.1 eV apart."], "meanings": "An adsorption energy is from the clean slab and the free atom, and is negative where the atom binds. A barrier for hopping is the highest saddle on the lowest route that was found from the adatom's lowest site to a copy of it, less that site's energy. A structure counts as rearranged, and not as a site, if an atom of the slab has left its place, or if the adatom lies over 2 Å below where it would touch the slab from above (by covalent radii).", "doubts": ["Some of these results are doubtful; see the notes after them."], "energies_eV": {"barrier for hopping, in the easiest direction": {"r²SCAN+rVV10": 0.111, "PBEsol": 0.116, "RPBE": 0.089}, "adsorption energy": {"r²SCAN+rVV10": -3.76, "PBEsol": -3.68, "RPBE": -2.755}}, "agreement_between_methods": ["The barrier for hopping spans 0.027 eV among these 3 methods, or 26% of their mean size.", "The adsorption energy spans 1.005 eV among these 3 methods, or 30% of their mean size.", "They agree on the sign of each energy that more than one of them gives."], "rates_per_second": {"about": "At 25, 100, 250 and 400 °C, for crossing one copy of that saddle from the site that its barrier counts from, by transition-state theory with no tunnelling or recrossing. Every method takes r²SCAN+rVV10's prefactors, which treat the adatom alone, on a held slab, as a quantum harmonic oscillator. The prefactors haven't been checked against measurements, and an error of 0.1 eV in a barrier changes a rate 49-fold at 25 °C and 5.6-fold at 400 °C.", "hopping, in the easiest direction": {"prefactor": "1.0e12, 1.0e12, 1.0e12, 1.0e12 (from vibrations of 1.4, 1.4 and 3.6 THz at the site, and 1.8 and 3.7 THz across the saddle)", "note": "The barrier is under 3 kT from 100 °C in RPBE, and from 250 °C in r²SCAN+rVV10 and PBEsol. The motion is then no longer by separate hops, and the rate is only a scale.", "r²SCAN+rVV10": "1.4e10, 3.3e10, 8.8e10, 1.5e11", "PBEsol": "1.1e10, 2.8e10, 7.9e10, 1.4e11", "RPBE": "3.2e10, 6.5e10, 1.4e11, 2.2e11", "fastest_over_slowest": "2.9, 2.3, 1.8, 1.6"}}, "routes_in_r²SCAN+rVV10": {"barrier for hopping, in the easiest direction": "Routes of this height span the whole plane. On the corrected potential one of them has 2 moves, of 1.6 and 1.5 Å, and advances by (2.7, 0.0) Å."}, "sites_and_saddles_in_r²SCAN+rVV10": {"lowest site": {"place": "an hcp hollow (above an atom of the second layer)", "nearest_neighbours_A": "3 Ru at 2.68", "height_over_the_clean_slab's_outermost_atom_A": 2.17, "most_displaced_atom_of_the_slab": "Ru, by 0.02 Å", "adatom's_Bader_charge_e": -0.27, "adatom's_Hirshfeld_moment_muB": 0.0, "change_in_the_work_function_eV": -0.26, "atoms_around_the_adatom_A": "Au 0.00 0.00 0.00; Ru 1.36 -0.79 -2.16; Ru -0.01 1.58 -2.16; Ru -1.38 -0.79 -2.16; Ru 2.70 1.56 -2.16; Ru -0.01 -3.13 -2.16; Ru -2.71 1.56 -2.16"}, "saddle of the hop": {"energy_over_the_lowest_site_eV": 0.111, "place": "a bridge", "nearest_neighbours_A": "2 Ru at 2.61", "height_over_the_clean_slab's_outermost_atom_A": 2.2, "most_displaced_atom_of_the_slab": "Ru, by 0.04 Å", "adatom's_Bader_charge_e": -0.27, "adatom's_Hirshfeld_moment_muB": 0.0, "change_in_the_work_function_eV": -0.25, "adatom's_rough_share_of_the_motion_along_the_path": 0.99, "atoms_around_the_adatom_A": "Au 0.00 0.00 0.00; Ru -0.67 -1.21 -2.21; Ru 0.72 1.18 -2.21; Ru -1.99 1.15 -2.18; Ru 2.03 -1.17 -2.18; Ru -3.35 -1.19 -2.20; Ru -0.65 3.50 -2.20; Ru 0.70 -3.53 -2.20; Ru 3.41 1.16 -2.20"}, "other site 1": {"energy_over_the_lowest_site_eV": 0.019, "place": "an fcc hollow (above no atom of the second layer)", "nearest_neighbours_A": "1 Ru at 2.68, 2 Ru at 2.69", "height_over_the_clean_slab's_outermost_atom_A": 2.18, "most_displaced_atom_of_the_slab": "Ru, by 0.02 Å", "adatom's_Bader_charge_e": -0.27, "adatom's_Hirshfeld_moment_muB": 0.0, "change_in_the_work_function_eV": -0.26, "atoms_around_the_adatom_A": "Au 0.00 0.00 0.00; Ru -1.35 0.79 -2.18; Ru 0.02 -1.58 -2.18; Ru 1.38 0.78 -2.18; Ru -2.68 -1.56 -2.18; Ru 0.02 3.12 -2.18; Ru 2.72 -1.56 -2.18"}}, "clean_surface": {"work_function_eV": {"r²SCAN+rVV10": 5.15, "PBEsol": 5.18, "RPBE": 4.85}, "top_layer's_d_band_centre_from_the_Fermi_level_eV": {"r²SCAN+rVV10": {"Ru": -1.57}}}, "free_atom": {"moment_muB": {"r²SCAN+rVV10": 1.0, "PBEsol": 1.0, "RPBE": 1.0}}, "notes_on_the_results": {"doubts": ["For the lowest site, saddle of the hop and other site 1, the program warned in r²SCAN+rVV10 that it couldn't rule out a lower magnetic state."]}, "run_times": ["r²SCAN+rVV10 relaxation of a bulk metal in the DFT code (2 atoms): 12 s on 8 vCPUs (AMD EPYC).", "r²SCAN+rVV10 relaxation of a clean slab (64 atoms): 898 s on 16 vCPUs (AMD EPYC).", "search for sites and paths on the learned potential PET-MAD-S v1.6.0 (65 atoms): 195 s on 8 vCPUs (AMD EPYC).", "r²SCAN+rVV10 single points that steer the search in the DFT code, 2 runs (65 atoms): 53 to 139 s each on 16 vCPUs (Intel Xeon).", "search for sites and paths on the learned potential PET-OMAD-S v1.0.0, corrected to the DFT points so far, 2 runs (65 atoms): 148 to 158 s each on 8 vCPUs (AMD EPYC).", "r²SCAN+rVV10 points that settle a minimum, and its search for lower states, in the DFT code, 2 runs (65 atoms): 939 to 2,082 s each on 16 vCPUs (AMD EPYC, Intel Xeon).", "r²SCAN+rVV10 points that settle a saddle, and its search for lower states, in the DFT code (65 atoms): 1,044 s on 16 vCPUs (AMD EPYC).", "r²SCAN+rVV10 single point of a clean slab, with the search for lower states, in the DFT code (64 atoms): 752 s on 16 vCPUs (AMD EPYC).", "r²SCAN+rVV10 states of a free atom in the DFT code (1 atoms): 21 s on 8 vCPUs (AMD EPYC).", "r²SCAN+rVV10 single points for the adatom's vibrations in the DFT code, 2 runs (65 atoms): 314 to 374 s each on 16 vCPUs (Intel Xeon, Intel Xeon 6975P-C).", "PBEsol relaxation of a bulk metal in the DFT code (2 atoms): 8 s on 8 vCPUs (AMD EPYC).", "PBEsol relaxation of a clean slab, 2 runs (64 atoms): 13 to 207 s each on 16 vCPUs (AMD EPYC).", "PBEsol single point of a clean slab, with the search for lower states, in the DFT code (64 atoms): 151 s on 16 vCPUs (AMD EPYC).", "PBEsol states of a free atom in the DFT code (1 atoms): 10 s on 8 vCPUs (AMD EPYC).", "PBEsol points that settle a minimum, and its search for lower states, in the DFT code, 2 runs (65 atoms): 416 to 429 s each on 16 vCPUs (Intel Xeon 6975P-C, Intel Xeon Platinum 8488C).", "PBEsol points that settle a saddle, and its search for lower states, in the DFT code (65 atoms): 228 s on 16 vCPUs (Intel Xeon).", "RPBE relaxation of a bulk metal in the DFT code (2 atoms): 8 s on 8 vCPUs (AMD EPYC).", "RPBE relaxation of a clean slab, 2 runs (64 atoms): 14 to 187 s each on 16 vCPUs (AMD EPYC).", "RPBE single point of a clean slab, with the search for lower states, in the DFT code (64 atoms): 196 s on 16 vCPUs (AMD EPYC).", "RPBE states of a free atom in the DFT code (1 atoms): 9 s on 8 vCPUs (AMD EPYC).", "RPBE points that settle a minimum, and its search for lower states, in the DFT code, 2 runs (65 atoms): 237 to 659 s each on 16 vCPUs (AMD EPYC, Intel Xeon 6975P-C).", "RPBE points that settle a saddle, and its search for lower states, in the DFT code (65 atoms): 487 s on 16 vCPUs (Intel Xeon)."]}